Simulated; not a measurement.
{"material": "TiNBr on MoSeS", "family": "stacked monolayers of unlike semiconductors", "design": {"first": "MoSeS", "second": "TiNBr"}, "what": "The band offsets of one monolayer on another. The barrier for an electron is the second sheet's conduction edge less the first's, and for a hole the first's valence edge less the second's. Where a sheet's two faces are of different elements, the one named last faces the other sheet. A polar sheet's free structure may be given either way up. No sheet's stability was tested. Structures are Cartesian, in Å.", "method": "Each free sheet is relaxed in r²SCAN+rVV10 within its structure type, after a rough relaxation in PBEsol. Its band edges against the vacuum are HSE06's, with r²SCAN's shift by spin–orbit coupling. A slightly strained common cell, relaxed in r²SCAN+rVV10, adds the dipole that joining makes. It stands for a twisted or incommensurate stack, on which the spacing and binding depend. The sheets' mixing of states and screening of each other are left out, as are excitons, and an alloy is one ordered cell. All is in VASP, without spin polarisation.", "check_against_measurements": {"summary": "No barrier for electrons was scored against a measurement in this family. Five between dichalcogenides of Mo, W or Pt were missed by 0.07 eV on average (Baranowski 2017, Li 2021, Catanzaro 2023, Zhao 2024, Zhang 2025). The one that was found for another sheet, from MoS₂ into BN, is converted from two measurements for holes that disagree (Xing 2020, Huberich 2026), and the calculation is 1.3 eV under their mean. The barrier for holes failed its check, mostly through doubtful measurements that it missed by up to 2.8 eV, as from WSe₂ into SnS₂ (Zribi 2019). It was 0.4 to 0.5 eV too small into BN from three dichalcogenides (Ulstrup 2019, Sushko 2020, Magorrian 2022), and 0.4 too large from MoSe₂ into PbI₂ (Xiao 2020). From WS₂ into GaS it is 0.97 eV, against 0.58 for stoichiometric GaS and 0.92 for a sulphur-poor film (Lu 2021). The least change below is a guess from those misses. No binding energy was checked.", "properties": {"barrier for electrons": {"bar": "unchecked", "least_change_taken_as_resolved": "0.6 eV"}}, "failed": {"barrier for holes": "an error in a change of 1.12 eV, against a bar of 0.35 and 1.07 for predicting no change, mostly through three doubtful measurements among nine"}}, "first": {"name": "MoSeS", "formula": "MoSeS", "structure_type": "trigonal prisms, like MoS₂", "edges_against_the_facing_vacuum_eV": {"r2SCAN": {"valence": -6.197, "conduction": -4.538}, "HSE06": {"valence": -6.444, "conduction": -4.41}, "HSE06_with_spin_orbit_shift": {"valence": -6.354, "conduction": -4.416}}, "edges_in_this_cell's_zone": ["K", "K"], "gap_eV": 1.938, "least_direct_gap_eV": 1.938, "vacuum_rise_from_far_to_facing_side_eV": 0.748, "before_relaxing": {"symbols": ["S", "Mo", "Se"], "cell": [[3.1571, 0.0, 0.0], [-1.57855, 2.734129, 0.0], [0.0, 0.0, 17.374148]], "positions": [[-0.0, 1.822753, 7.0], [0.0, 0.0, 8.576602], [-0.0, 1.822753, 10.374148]]}, "relaxed": {"symbols": ["S", "Mo", "Se"], "cell": [[3.239897, 0.0, 0.0], [-1.619949, 2.805833, 0.0], [0.0, 0.0, 17.215508]], "positions": [[-0.0, 1.870555, 7.0], [-0.0, 0.0, 8.522285], [-0.0, 1.870555, 10.215508]]}}, "second": {"name": "TiNBr", "formula": "TiNBr", "structure_type": "rectangular, like FeOCl", "edges_against_the_facing_vacuum_eV": {"r2SCAN": {"valence": -6.545, "conduction": -5.611}, "HSE06": {"valence": -6.939, "conduction": -5.342}, "HSE06_with_spin_orbit_shift": {"valence": -6.931, "conduction": -5.334}}, "edges_in_this_cell's_zone": ["Γ", "Γ"], "gap_eV": 1.597, "least_direct_gap_eV": 1.597, "vacuum_rise_from_far_to_facing_side_eV": -0.0, "before_relaxing": {"symbols": ["Ti", "Ti", "N", "Br", "N", "Br"], "cell": [[3.349, 0.0, 0.0], [0.0, 3.927, 0.0], [0.0, 0.0, 19.49912]], "positions": [[0.0, 0.0, 10.41612], [1.6745, 1.9635, 9.083], [0.0, 1.9635, 10.16616], [1.6745, 0.0, 12.49912], [1.6745, 0.0, 9.33296], [0.0, 1.9635, 7.0]]}, "relaxed": {"symbols": ["Ti", "Ti", "N", "Br", "N", "Br"], "cell": [[3.354744, 0.0, 0.0], [0.0, 3.920715, 0.0], [0.0, 0.0, 19.479949]], "positions": [[0.0, 0.0, 10.496397], [1.677372, 1.960358, 8.983553], [0.0, 1.960358, 10.085304], [1.677372, 0.0, 12.479949], [1.677372, 0.0, 9.394645], [0.0, 1.960358, 7.0]]}}, "alignment": "type II, with electrons in TiNBr and holes in MoSeS, 0.96 eV apart", "barriers_from_first_into_second_eV": {"electron": -0.981, "hole": 0.64}, "stack": {"principal_strains": [[0.0071, -0.0095], [0.0098, -0.0069]], "spacing_A": 3.446, "rigid_binding_meV_per_A2": 13.37, "rise_of_second_sheet_by_the_dipole_eV": -0.063, "before_relaxing": {"symbols": ["S", "Mo", "Se", "S", "Mo", "Se", "S", "Mo", "Se", "S", "Mo", "Se", "S", "Mo", "Se", "S", "Mo", "Se", "S", "Mo", "Se", "S", "Mo", "Se", "S", "Mo", "Se", "S", "Mo", "Se", "S", "Mo", "Se", "S", "Mo", "Se", "S", "Mo", "Se", "S", "Mo", "Se", "S", "Mo", "Se", "S", "Mo", "Se", "Ti", "Ti", "N", "Br", "N", "Br", "Ti", "Ti", "N", "Br", "N", "Br", "Ti", "Ti", "N", "Br", "N", "Br", "Ti", "Ti", "N", "Br", "N", "Br", "Ti", "Ti", "N", "Br", "N", "Br", "Ti", "Ti", "N", "Br", "N", "Br", "Ti", "Ti", "N", "Br", "N", "Br", "Ti", "Ti", "N", "Br", "N", "Br", "Ti", "Ti", "N", "Br", "N", "Br", "Ti", "Ti", "N", "Br", "N", "Br", "Ti", "Ti", "N", "Br", "N", "Br"], "cell": [[8.550463, 0.0, 0.0], [-2.720402, 16.968245, 0.0], [0.0, 0.0, 26.070457]], "positions": [[5.433153, 3.888557, 10.215508], [6.63153, 5.302577, 8.693223], [5.433153, 3.888557, 7.0], [4.87442, 0.707011, 10.215508], [6.072797, 2.121031, 8.693223], [4.87442, 0.707011, 7.0], [4.072952, 12.372679, 10.215508], [5.271329, 13.786699, 8.693223], [4.072952, 12.372679, 7.0], [3.514219, 9.191133, 10.215508], [4.712596, 10.605153, 8.693223], [3.514219, 9.191133, 7.0], [2.955487, 6.009587, 10.215508], [4.153864, 7.423607, 8.693223], [2.955487, 6.009587, 7.0], [2.396754, 2.828041, 10.215508], [3.595131, 4.242061, 8.693223], [2.396754, 2.828041, 7.0], [-0.88238, 16.61474, 10.215508], [3.036399, 1.060515, 8.693223], [-0.88238, 16.61474, 7.0], [1.595286, 14.49371, 10.215508], [2.793663, 15.90773, 8.693223], [1.595286, 14.49371, 7.0], [1.036553, 11.312164, 10.215508], [2.23493, 12.726184, 8.693223], [1.036553, 11.312164, 7.0], [0.477821, 8.130618, 10.215508], [1.676198, 9.544638, 8.693223], [0.477821, 8.130618, 7.0], [-0.080912, 4.949072, 10.215508], [1.117465, 6.363092, 8.693223], [-0.080912, 4.949072, 7.0], [7.910819, 1.767526, 10.215508], [0.558733, 3.181546, 8.693223], [7.910819, 1.767526, 7.0], [4.631684, 15.554225, 10.215508], [0.0, 0.0, 8.693223], [4.631684, 15.554225, 7.0], [-1.441113, 13.433194, 10.215508], [-0.242736, 14.847214, 8.693223], [-1.441113, 13.433194, 7.0], [6.550618, 10.251648, 10.215508], [-0.801468, 11.665668, 8.693223], [6.550618, 10.251648, 7.0], [5.991885, 7.070103, 10.215508], [-1.360201, 8.484122, 8.693223], [5.991885, 7.070103, 7.0], [-1.138469, 14.053109, 15.57406], [1.317131, 13.281826, 17.086904], [0.681164, 14.824394, 15.985153], [-0.502502, 12.510542, 13.590508], [-0.502502, 12.510542, 16.675812], [0.681164, 14.824394, 19.070457], [2.500796, 15.595677, 15.57406], [4.956396, 14.824394, 17.086904], [4.320429, 16.366961, 15.985153], [3.136763, 14.053109, 13.590508], [3.136763, 14.053109, 16.675812], [4.320429, 16.366961, 19.070457], [0.133465, 10.967974, 15.57406], [2.589064, 10.19669, 17.086904], [1.953098, 11.739258, 15.985153], [0.769431, 9.425406, 13.590508], [0.769431, 9.425406, 16.675812], [1.953098, 11.739258, 19.070457], [3.77273, 12.510542, 15.57406], [6.228329, 11.739258, 17.086904], [5.592363, 13.281826, 15.985153], [4.408696, 10.967974, 13.590508], [4.408696, 10.967974, 16.675812], [5.592363, 13.281826, 19.070457], [1.405398, 7.882839, 15.57406], [3.860998, 7.111555, 17.086904], [3.225031, 8.654123, 15.985153], [2.041365, 6.340271, 13.590508], [2.041365, 6.340271, 16.675812], [3.225031, 8.654123, 19.070457], [5.044663, 9.425406, 15.57406], [-1.050201, 8.654123, 17.086904], [6.864296, 10.19669, 15.985153], [5.68063, 7.882839, 13.590508], [5.68063, 7.882839, 16.675812], [6.864296, 10.19669, 19.070457], [2.677332, 4.797703, 15.57406], [5.132931, 4.026419, 17.086904], [4.496964, 5.568987, 15.985153], [3.313298, 3.255135, 13.590508], [3.313298, 3.255135, 16.675812], [4.496964, 5.568987, 19.070457], [6.316597, 6.340271, 15.57406], [0.221733, 5.568987, 17.086904], [-0.414234, 7.111555, 15.985153], [6.952563, 4.797703, 13.590508], [6.952563, 4.797703, 16.675812], [-0.414234, 7.111555, 19.070457], [0.31, 0.17, 15.57406], [0.045198, 16.366961, 17.086904], [2.129633, 0.941284, 15.985153], [-1.774435, 15.595677, 13.590508], [-1.774435, 15.595677, 16.675812], [2.129633, 0.941284, 19.070457], [3.949265, 1.712568, 15.57406], [6.404865, 0.941284, 17.086904], [5.768898, 2.483852, 15.985153], [4.585232, 0.17, 13.590508], [4.585232, 0.17, 16.675812], [5.768898, 2.483852, 19.070457], [7.58853, 3.255135, 15.57406], [1.493666, 2.483852, 17.086904], [0.8577, 4.026419, 15.985153], [8.224497, 1.712568, 13.590508], [8.224497, 1.712568, 16.675812], [0.8577, 4.026419, 19.070457]]}, "relaxed": {"symbols": ["S", "Mo", "Se", "S", "Mo", "Se", "S", "Mo", "Se", "S", "Mo", "Se", "S", "Mo", "Se", "S", "Mo", "Se", "S", "Mo", "Se", "S", "Mo", "Se", "S", "Mo", "Se", "S", "Mo", "Se", "S", "Mo", "Se", "S", "Mo", "Se", "S", "Mo", "Se", "S", "Mo", "Se", "S", "Mo", "Se", "S", "Mo", "Se", "Ti", "Ti", "N", "Br", "N", "Br", "Ti", "Ti", "N", "Br", "N", "Br", "Ti", "Ti", "N", "Br", "N", "Br", "Ti", "Ti", "N", "Br", "N", "Br", "Ti", "Ti", "N", "Br", "N", "Br", "Ti", "Ti", "N", "Br", "N", "Br", "Ti", "Ti", "N", "Br", "N", "Br", "Ti", "Ti", "N", "Br", "N", "Br", "Ti", "Ti", "N", "Br", "N", "Br", "Ti", "Ti", "N", "Br", "N", "Br", "Ti", "Ti", "N", "Br", "N", "Br"], "cell": [[8.550463, 0.0, 0.0], [-2.720402, 16.968245, 0.0], [0.0, 0.0, 26.148057]], "positions": [[5.43218, 3.88562, 10.223506], [6.633867, 5.303966, 8.696639], [5.432424, 3.887465, 7.001402], [4.875659, 0.709302, 10.212167], [6.073511, 2.12592, 8.692188], [4.874439, 0.704566, 7.000382], [4.072592, 12.372881, 10.220112], [5.272083, 13.791074, 8.697429], [4.072368, 12.370516, 7.003312], [3.513522, 9.187921, 10.226042], [4.714241, 10.608073, 8.700352], [3.514095, 9.189933, 7.003872], [2.958478, 6.005455, 10.216864], [4.155769, 7.426909, 8.696407], [2.955526, 6.007706, 7.001527], [2.392505, 2.8243, 10.217587], [3.59709, 4.243962, 8.696281], [2.396112, 2.826706, 7.000959], [-0.880505, 16.616578, 10.221021], [3.037731, 1.064186, 8.69428], [-0.883248, 16.613637, 7.00145], [1.591598, 14.493381, 10.223581], [2.795291, 15.91062, 8.69764], [1.594898, 14.491475, 7.002933], [1.036921, 11.311371, 10.225572], [2.235902, 12.729886, 8.698782], [1.035874, 11.310598, 7.004128], [0.476753, 8.125533, 10.221121], [1.677851, 9.547626, 8.699869], [0.477025, 8.130005, 7.00273], [-0.079337, 4.946918, 10.222262], [1.119659, 6.365779, 8.69653], [-0.082001, 4.948801, 7.001735], [7.907302, 1.767065, 10.208049], [0.560185, 3.186053, 8.693676], [7.910445, 1.765912, 7.0], [4.630274, 15.553486, 10.224891], [0.001826, 0.002505, 8.696508], [4.630992, 15.552876, 7.00288], [-1.444748, 13.433958, 10.220428], [-0.241715, 14.8515, 8.697412], [-1.442301, 13.432066, 7.002977], [6.549284, 10.249714, 10.227631], [-0.800112, 11.669181, 8.700312], [6.549843, 10.250905, 7.004321], [5.992492, 7.063788, 10.214652], [7.192013, 8.487702, 8.698072], [5.99175, 7.068675, 7.001963], [-1.138798, 14.052438, 15.653992], [1.316244, 13.281581, 17.159191], [0.681106, 14.82417, 16.053972], [-0.500443, 12.50811, 13.664376], [-0.502774, 12.510781, 16.761168], [0.680824, 14.824149, 19.147674], [2.500967, 15.594829, 15.656313], [4.956652, 14.823209, 17.159089], [4.319957, 16.366652, 16.053984], [3.138962, 14.052323, 13.663359], [3.137157, 14.052114, 16.76163], [4.321573, 16.366786, 19.147679], [0.134107, 10.967578, 15.654261], [2.58903, 10.196177, 17.158644], [1.952543, 11.739569, 16.053958], [0.770307, 9.428885, 13.664436], [0.769098, 9.425271, 16.76087], [1.953013, 11.739807, 19.14782], [3.772029, 12.510842, 15.654124], [6.228308, 11.739071, 17.158053], [5.592003, 13.281692, 16.05368], [4.409996, 10.966226, 13.663088], [4.408032, 10.96863, 16.760639], [5.592826, 13.282276, 19.147771], [1.404755, 7.883092, 15.655296], [3.861715, 7.111219, 17.158613], [3.224927, 8.653184, 16.053938], [2.036517, 6.343123, 13.667534], [2.041066, 6.339943, 16.761007], [3.225077, 8.654486, 19.148057], [5.044186, 9.42547, 15.654338], [-1.050996, 8.654493, 17.158353], [6.86415, 10.196615, 16.053706], [5.678943, 7.888025, 13.668292], [5.680469, 7.882139, 16.761195], [6.864098, 10.196177, 19.147258], [2.676956, 4.79789, 15.655748], [5.13234, 4.027383, 17.159329], [4.496788, 5.56853, 16.053441], [3.317988, 3.25749, 13.667117], [3.312946, 3.255281, 16.76132], [4.496988, 5.56892, 19.147724], [6.317067, 6.339739, 15.655082], [0.221674, 5.568871, 17.159105], [-0.414944, 7.111045, 16.053993], [6.951807, 4.799427, 13.664349], [6.952184, 4.798333, 16.762097], [-0.414903, 7.110747, 19.147657], [0.309251, 0.169926, 15.656446], [0.044517, 16.366529, 17.158575], [2.12996, 0.940998, 16.053733], [-1.776091, 15.592521, 13.664333], [-1.774154, 15.594785, 16.760577], [2.129664, 0.941491, 19.1477], [3.949334, 1.71219, 15.655978], [6.403891, 0.941247, 17.15892], [5.768849, 2.484286, 16.053973], [4.583794, 0.165748, 13.671535], [4.585489, 0.170073, 16.761783], [5.768702, 2.483733, 19.147955], [7.588648, 3.255231, 15.656876], [1.494785, 2.483455, 17.159041], [0.857563, 4.02621, 16.053623], [8.227652, 1.712123, 13.673721], [8.224638, 1.712508, 16.762126], [0.857949, 4.027679, 19.147974]]}}, "run_times": ["r²SCAN+rVV10 relaxation of a free sheet in VASP, on 10×10 k-points (3 atoms): 259 s on 16 vCPUs (AMD EPYC).", "r²SCAN and HSE06 bands of a free sheet in VASP, on 18×18 k-points (3 atoms): 279 s on 16 vCPUs (Intel Xeon).", "r²SCAN bands of a free sheet with spin–orbit coupling in VASP, on 36×36 k-points (3 atoms): 435 s on 16 vCPUs (Intel Xeon).", "r²SCAN+rVV10 relaxation of a free sheet in VASP, on 10×8 k-points (6 atoms): 735 s on 16 vCPUs (AMD EPYC).", "r²SCAN and HSE06 bands of a free sheet in VASP, on 14×12 k-points (6 atoms): 1,091 s on 16 vCPUs (Intel Xeon).", "r²SCAN bands of a free sheet with spin–orbit coupling in VASP, on 28×24 k-points (6 atoms): 1,035 s on 16 vCPUs (AMD EPYC).", "r²SCAN+rVV10 search for the stack's spacing in VASP, on 3×2 k-points (114 atoms): 3,116 s on 60 vCPUs (AMD EPYC).", "r²SCAN+rVV10 relaxation of the stack in VASP, on 3×2 k-points (114 atoms): 3,727 s on 60 vCPUs (AMD EPYC).", "r²SCAN+rVV10 energy and dipole of the stack in VASP, on 3×2 k-points (114 atoms): 1,334 s on 60 vCPUs (AMD EPYC).", "r²SCAN+rVV10 energy and dipole of the stack's lower sheet in VASP, on 3×2 k-points (48 atoms): 988 s on 60 vCPUs (Intel Xeon).", "r²SCAN+rVV10 energy and dipole of the stack's upper sheet in VASP, on 3×2 k-points (66 atoms): 945 s on 60 vCPUs (AMD EPYC)."]}